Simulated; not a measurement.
{"formula": "AgBr3", "space_group": "R-3m", "property": "relaxed structure and formation energy", "method": {"name": "r²SCAN+rVV10", "program": "dft"}, "notes": ["A learned potential took the relaxation's first steps, and DFT finished it. No distortion of lower symmetry was looked for, except any that an order of spins or orbitals brings, so the crystal may be unstable against one.", "The hull is built from a list of measured and predicted phases of these elements, in the same method. Most of those were relaxed by a learned potential and then loosely by DFT, which in a few left the potential's cell as it was.", "In our tests the cohesive energies of 22 transition metals missed by 0.4 eV per atom on average, and a compound carries its elements' errors in proportion.", "A label such as Br1 counts that element's sites, in the structure's order.", "The formation energy is relative to fcc Ag and solid Br₂."], "caution": "Some of these results are doubtful; see the notes after them.", "values": {"formation_energy_eV_per_atom": -0.19, "energy_above_hull_meV_per_atom": 42, "cohesive_energy_eV_per_atom": 2.09, "band_gap_eV": 0.33, "gap_is_direct": true, "least_direct_gap_eV": 0.33, "density_g_per_cm3": 4.79, "volume_Å3_per_atom": 30.15, "magnetic_order": "none", "dimensions_of_bonding": 3, "is_polar": false, "nearest_neighbours_Å": {"Br–Br": 2.57, "Ag–Br": 2.82}, "neighbours": {"Ag": "6 Br at 2.82 Å [AgBr₆ octahedron, angles 86 to 94°]", "Br1": "2 Br at 2.57 Å (180° apart)", "Br2": "1 Br at 2.57 Å and 3 Ag at 2.82 Å"}, "lowest_mixture_of_other_formulas": [{"formula": "Ag3Br4", "space_group": "C2/m", "share_of_atoms": 0.583, "formation_energy_eV_per_atom": -0.397, "structure_is_by_analogy": true}, {"formula": "Br2", "share_of_atoms": 0.417}], "energy_above_that_mixture_meV_per_atom": 42}, "structure": {"cell": {"a": 4.139, "c": 24.387}, "sites": [["Ag", "3a", 0, 0, 0], ["Br", "3b", 0, 0, 0.5], ["Br", "6c", 0, 0, 0.3948]], "relaxed_in": "r²SCAN+rVV10", "before_relaxation": {"source": "a calculated one from the Open Quantum Materials Database", "space_group": "R-3m", "cell": {"a": 4.335, "c": 24.029}, "sites": [["Ag", "3a", 0, 0, 0], ["Br", "3b", 0, 0, 0.5], ["Br", "6c", 0, 0, 0.3928]]}}, "notes_on_the_results": {"notes": ["With a gap as narrow as this crystal's, r²SCAN+rVV10 can put the wrong valley lowest, as it does in Ge.", "Through its 6 Br, Ag shares edges with 6 Ag.", "Learned potentials relaxed some other structures of this formula and put them higher, and DFT didn't calculate them, so one may still be lower.", "No lower state came from starting with parallel or opposed spins.", "The band gap is direct, at the zone-boundary point k = (0, 0, 1.5). Here k is in the reciprocal axes of the conventional cell.", "In r²SCAN+rVV10, a gap as narrow as this crystal's is often half the real one, or less."], "on_the_method": {"known_error": "On compounds with a large volume per atom in our tests, it missed measured formation enthalpies by 0.06 eV per atom and volumes by 1.7% on average. Its competing phases and elements may have used any of our builds. Put on one zero, their energies agreed within 0.13 meV per atom in nine of ten, but about one magnetic run in fifty ended in another state."}}, "run_times": {"relaxation_and_ground_state": ["The learned potential PET-MAD, first guess at the structure, which DFT may not use (4 atoms): 15 s on 4 vCPUs (AMD EPYC).", "r²SCAN+rVV10 single point, 5 runs: from 3 s (4 atoms, 100 k-points, light settings) to 8 s (4 atoms, 81 k-points, spin-polarised) on 4 vCPUs, summing to 30 s.", "r²SCAN+rVV10 relaxation (4 atoms, 196 k-points, 6 steps): 5 s on 4 vCPUs (AMD EPYC).", "r²SCAN+rVV10 single point with band energies, 3 runs (4 atoms, 242 k-points): from 4 s (bands at 12 k-points) to 16 s (bands at 150 k-points) on 4 vCPUs, summing to 28 s.", "Together these used 5.2 vCPU-minutes."]}}